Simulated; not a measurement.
{"formula": "CaFeO3", "space_group": "Pnma", "property": "pair of antisites", "of": {"defect": "Ca and Fe on each other's sites", "charge": 0}, "method": {"name": "r²SCAN+U (U = 2.5 eV on Fe) supercell, relaxed in a fixed cell", "program": "dft", "known_error": "It wasn't checked against measurement; in our tests larger cells changed it by up to 0.52 eV, and may change it by more where the two atoms aren't neighbours or leave their sites."}, "notes": ["Two nearby atoms of unlike elements, from among Ca and Fe, were exchanged in a ferromagnetic supercell of 80 atoms that repeats every 10.6 Å, and all atoms were relaxed in the fixed cell.", "The remaining notes are on the crystal's structure and ground state.", "The measured crystal that matches it was made under high pressure, and may be only metastable at normal pressure.", "r²SCAN+U can choose the wrong magnetic order, or give one to a crystal that really has none."], "caution": "Some of these results are doubtful; see the notes after them.", "values": {"energy_to_exchange_two_nearby_atoms_eV": 2.94}, "structure": {"cell": {"a": 5.363, "b": 7.522, "c": 5.313}, "sites": [["Ca", "4c", 0.0399, 0.25, 0.4922], ["Fe", "4a", 0, 0, 0], ["O", "4c", 0.4864, 0.25, 0.5696], ["O", "8d", 0.2129, 0.5365, 0.7128]], "relaxed_in": "r²SCAN+U (U = 2.5 eV on Fe)", "starting_structure": "a measured one from the Crystallography Open Database"}, "ground_state": {"method": "r²SCAN+U", "program": "dft", "energy_above_hull_meV_per_atom": 0, "magnetic_order": "ferromagnetic"}, "notes_on_the_results": {"notes": ["The cheapest pair is Ca–Fe (3.45 Å), whose exchange takes 2.94 eV.", "The mean distance to the atoms that were nearest to each site goes from 2.48 to 2.36 Å with Fe on Ca's site (8 O, which end at 1.97 to 3.05 Å) and from 1.92 to 2.18 Å with Ca on Fe's site (6 O). Those atoms are each site's nearest before the swap, and needn't be so afterwards. The distances that shorten by 0.4 Å or more, to under 3.6 Å, are 1 Fe–O from 4.00 to 3.48 Å, 1 O–O from 3.21 to 2.77 Å, 1 O–O from 3.92 to 3.23 Å, 1 O–O from 4.35 to 3.37 Å and 1 O–O from 3.92 to 3.42 Å. One O atom moves by 0.6 Å.", "The exchanged atoms' moments: Fe −3.9 μB, against +3.5 on its own site. Each is counted in a sphere whose size follows the atom's shortest bond, so part of a change can come from that. It changes the crystal's net moment by −10.00 μB.", "With a U, electrons can settle in several states. Those beside the swap weren't fully searched, and no start moved an electron between atoms, so a lower state may have been missed.", "A learned potential (PET-OMat) gave DFT its first guesses, and found no other low minimum by pushing the atoms around this pair, leaving aside any in which it goes back. Also relaxed: Ca–Fe (3.30 Å), 0.04 eV higher; Ca–Fe (3.23 Å), 0.15 eV higher; Ca–Fe (3.10 Å), 0.21 eV higher. Part of that comparison is only on the relaxation's coarser k-points.", "The remaining notes are on the crystal's structure and ground state.", "The crystal comes out as a metal with its U, which suits insulators: a U favours moments, and an order of charges or orbitals that would open a gap can be missed."]}, "run_times": {"this_property": ["The learned potential PET-OMat, relaxations of a supercell with an antisite pair (80 atoms, 4 defect positions): 54 s on 16 vCPUs (AMD EPYC).", "r²SCAN+U relaxation in a fixed cell, 9 runs (80 atoms, 16 k-points, spin-polarised): from 2.3 min (5 steps) to 4.0 min (9 steps) on 16 vCPUs (AMD EPYC), summing to 26 min.", "r²SCAN+U single point, 7 runs (spin-polarised): from 46 s (20 atoms, 768 k-points) to 14 min (80 atoms, 192 k-points) on 16 vCPUs (AMD EPYC), summing to 33 min.", "r²SCAN+U single point (20 atoms, 64 k-points, spin-polarised): 29 s on 4 vCPUs (AMD EPYC).", "Together these used 16 vCPU-hours.", "Its runs, timed or not, include those on the perfect crystal."]}}